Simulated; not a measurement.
{"material": "Ir(111) on TaN(10−10) (tungsten carbide structure)", "family": "metal films on ceramics with which they would react", "design": {"metal": "Ir(111)", "substrate": "theta-TaN(10-10)"}, "interface": "Ir(111) on TaN(10−10) (tungsten carbide structure)", "metal_structure": "fcc", "model": "A clean film on a clean face, at 0 K. It is strained to a common cell with at least six of its atoms to a layer, and never to a smaller one or a multiple of that, even where the two lattices match, so it usually meets the face at many different sites. The work of adhesion is the work to part them, or twice the metal's surface energy if that is less. The contact angle follows from it by the Young–Dupré equation.", "method": "r²SCAN+rVV10 with PAW at 450 eV, in the DFT code. The learned potential PET-MAD searched for the face's reconstruction and the film's placing, and DFT relaxed the lowest that it found, with the ceramic's lower half held and the film's outer layers rigid. There is no dipole correction. Each material's crystal and surface energy, and an insulator's band edges, were calculated once beforehand, and aren't among this design's timed runs.", "check_against_measurements": {"summary": "This method failed its check. On 45 pairs that would react, changes in the work of adhesion were 1.3 J/m² from those of liquid drops, mostly read at second hand, where 0.45 was allowed and predicting none gives 0.94. Under half of the large changes had the right sign. The drops' works were divided by 0.78, for temperature. A real drop lies on the products of its reaction, while this film lies on the unreacted crystal. The angle was not scored, and the height and any barrier are unchecked.", "properties": {}}, "work_of_adhesion_J_per_m2": 2.88, "work_to_part_J_per_m2": 2.88, "work_to_part_before_sides_relax_J_per_m2": 3.29, "work_to_part_by_PET_MAD_J_per_m2": 1.73, "given_back_as_sides_relax_J_per_m2": {"film": 0.31, "ceramic": 0.1}, "contact_angle_degrees": 91, "metal_surface_energy_J_per_m2": 2.91, "ceramic_surface_energy_mean_of_both_faces_J_per_m2": 2.44, "first_layer_above_highest_ceramic_atom_angstrom": 1.97, "first_layer_to_nearest_ceramic_atom": {"Ir–Ta": {"least_angstrom": 2.78, "mean_angstrom": 2.96, "film_atoms": 14, "film_atoms_near_the_least": 12, "near_means_within_angstrom": 0.35}, "Ir–N": {"least_angstrom": 2.06, "mean_angstrom": 2.25, "film_atoms": 14, "film_atoms_near_the_least": 11, "near_means_within_angstrom": 0.35}}, "in_the_top_angstrom_of_a_cell_of_the_bare_face": "1 N and 1 Ta", "area_angstrom2": 92.8, "film_principal_strains": [0.0686, -0.0254], "angle_as_laid_between_film_shortest_in_plane_bond_and_face_shortest_repeat_degrees": 21.4, "k_mesh": [3, 3, 1], "crystals": ["TaN is indexed in P-6m2, with a = 2.930 Å, c = 2.880 Å, as DFT relaxed it. It started from the Crystallography Open Database's entry 1538016, which PET-MAD relaxed first."], "structure_relaxed_by_PET_MAD": {"cell_angstrom": [[-8.789, 2.88, 0.0], [-5.86, -8.64, 0.0], [0.0, 0.0, 28.217]], "elements": ["Ta", "Ta", "Ta", "Ta", "Ta", "Ta", "Ta", "Ta", "Ta", "Ta", "Ta", "N", "N", "N", "N", "N", "N", "N", "N", "N", "N", "N", "Ta", "Ta", "Ta", "Ta", "Ta", "Ta", "Ta", "Ta", "Ta", "Ta", "Ta", "N", "N", "N", "N", "N", "N", "N", "N", "N", "N", "N", "Ta", "Ta", "Ta", "Ta", "Ta", "Ta", "Ta", "Ta", "Ta", "Ta", "Ta", "N", "N", "N", "N", "N", "N", "N", "N", "N", "N", "N", "Ta", "Ta", "Ta", "Ta", "Ta", "Ta", "Ta", "Ta", "Ta", "Ta", "Ta", "N", "N", "N", "N", "N", "N", "N", "N", "N", "N", "N", "Ir", "Ir", "Ir", "Ir", "Ir", "Ir", "Ir", "Ir", "Ir", "Ir", "Ir", "Ir", "Ir", "Ir", "Ir", "Ir", "Ir", "Ir", "Ir", "Ir", "Ir", "Ir", "Ir", "Ir", "Ir", "Ir", "Ir", "Ir", "Ir", "Ir", "Ir", "Ir", "Ir", "Ir", "Ir", "Ir", "Ir", "Ir", "Ir", "Ir", "Ir", "Ir", "Ir", "Ir", "Ir", "Ir", "Ir", "Ir", "Ir", "Ir", "Ir", "Ir", "Ir", "Ir", "Ir", "Ir"], "positions_angstrom": [[-7.348, -7.217, 5.958], [-4.418, 1.423, 5.958], [-7.348, 1.423, 5.958], [-4.418, -4.337, 5.958], [-7.348, -4.337, 5.958], [-10.278, -4.337, 5.958], [-13.208, -4.337, 5.958], [-1.488, -1.457, 5.958], [-4.418, -1.457, 5.958], [-7.348, -1.457, 5.958], [-10.278, -1.457, 5.958], [-5.885, -5.778, 5.5], [-8.814, -5.778, 5.5], [-11.744, -5.778, 5.5], [-2.955, -2.898, 5.5], [-5.885, -2.898, 5.5], [-8.814, -2.898, 5.5], [-11.744, -2.898, 5.5], [-0.025, -0.018, 5.5], [-2.955, -0.018, 5.5], [-5.885, -0.018, 5.5], [-8.814, -0.018, 5.5], [-5.859, -5.761, 8.303], [-8.789, -5.761, 8.303], [-11.719, -5.761, 8.303], [-2.93, -2.881, 8.303], [-5.859, -2.881, 8.303], [-8.789, -2.881, 8.303], [-11.719, -2.881, 8.303], [-8.789, 2.879, 8.303], [-2.93, -0.001, 8.303], [-5.859, -0.001, 8.303], [-8.789, -0.001, 8.303], [-7.324, -4.32, 9.175], [-10.254, -4.32, 9.175], [-13.184, -4.32, 9.175], [-4.395, -1.44, 9.175], [-7.324, -1.44, 9.175], [-10.254, -1.44, 9.175], [-4.395, -4.32, 9.175], [-7.324, -7.2, 9.175], [-4.395, 1.44, 9.175], [-7.324, 1.44, 9.175], [-1.465, -1.44, 9.175], [-7.33, -5.759, 10.854], [-10.257, -5.758, 10.858], [-13.185, -5.756, 10.861], [-4.388, -2.883, 10.848], [-7.325, -2.882, 10.864], [-10.252, -2.88, 10.881], [-4.394, -5.759, 10.865], [-1.463, 0.001, 10.854], [-4.393, -0.002, 10.852], [-7.323, -0.0, 10.865], [-10.245, -0.001, 10.86], [-5.86, -4.326, 11.678], [-8.796, -4.327, 11.702], [-11.723, -4.317, 11.723], [-2.912, -1.446, 11.677], [-5.85, -1.455, 11.686], [-8.777, -1.44, 11.726], [-2.918, -4.318, 11.694], [-5.867, -7.194, 11.7], [-8.801, -7.202, 11.685], [-5.863, 1.443, 11.691], [-8.776, 1.444, 11.697], [-5.888, -5.756, 13.436], [-8.821, -5.785, 13.447], [-11.73, -5.75, 13.457], [-2.899, -2.868, 13.427], [-5.838, -2.889, 13.418], [-8.788, -2.876, 13.496], [-11.718, -2.875, 13.49], [-8.79, 2.913, 13.446], [-2.933, -0.007, 13.417], [-5.852, -0.019, 13.422], [-8.753, 0.013, 13.478], [-7.34, -4.346, 14.075], [-10.243, -4.373, 14.124], [-13.246, -4.246, 14.137], [-4.336, -1.462, 14.042], [-7.242, -1.484, 14.126], [-10.257, -1.381, 14.11], [-4.391, -4.303, 14.061], [-7.398, -7.2, 14.078], [-4.464, 1.363, 14.075], [-7.302, 1.507, 14.09], [-1.408, -1.39, 14.061], [-7.257, -4.656, 16.142], [-10.054, -5.192, 16.096], [-10.799, -7.828, 16.08], [-6.401, -1.978, 16.07], [-11.597, -3.15, 16.33], [-12.939, -6.315, 16.035], [-13.958, -8.716, 16.293], [-8.961, -2.68, 16.322], [-14.121, -3.91, 16.096], [-15.681, -6.749, 16.081], [-10.663, -0.703, 16.109], [-8.107, -7.229, 16.074], [-18.366, -7.276, 16.049], [-13.374, -1.232, 16.137], [-6.038, -3.575, 18.315], [-8.79, -4.263, 18.38], [-9.72, -6.797, 18.302], [-10.919, -9.597, 18.294], [-10.447, -2.155, 18.433], [-11.623, -4.952, 18.304], [-12.49, -7.52, 18.339], [-7.753, -1.561, 18.418], [-13.161, -2.775, 18.376], [-14.309, -5.563, 18.277], [-15.316, -8.134, 18.38], [-15.804, -3.373, 18.301], [-17.018, -6.1, 18.283], [-12.132, -0.096, 18.312], [-4.854, -2.529, 20.503], [-7.575, -3.146, 20.503], [-8.621, -5.821, 20.503], [-9.667, -8.495, 20.503], [-9.249, -1.089, 20.503], [-10.295, -3.763, 20.503], [-11.342, -6.438, 20.503], [-12.388, -9.112, 20.503], [-11.969, -1.706, 20.503], [-13.016, -4.381, 20.503], [-14.062, -7.055, 20.503], [-14.69, -2.323, 20.503], [-15.736, -4.998, 20.503], [-16.783, -7.672, 20.503], [-7.365, -4.724, 22.717], [-10.086, -5.341, 22.717], [-11.132, -8.015, 22.717], [-6.319, -2.049, 22.717], [-11.76, -3.284, 22.717], [-12.806, -5.958, 22.717], [-13.853, -8.632, 22.717], [-9.04, -2.666, 22.717], [-14.481, -3.901, 22.717], [-15.527, -6.575, 22.717], [-10.714, -0.609, 22.717], [-8.412, -7.398, 22.717], [-18.248, -7.192, 22.717], [-13.434, -1.226, 22.717]]}, "structure_relaxed_by_DFT": {"cell_angstrom": [[-8.789, 2.88, 0.0], [-5.86, -8.64, 0.0], [0.0, 0.0, 28.217]], "elements": ["Ta", "Ta", "Ta", "Ta", "Ta", "Ta", "Ta", "Ta", "Ta", "Ta", "Ta", "N", "N", "N", "N", "N", "N", "N", "N", "N", "N", "N", "Ta", "Ta", "Ta", "Ta", "Ta", "Ta", "Ta", "Ta", "Ta", "Ta", "Ta", "N", "N", "N", "N", "N", "N", "N", "N", "N", "N", "N", "Ta", "Ta", "Ta", "Ta", "Ta", "Ta", "Ta", "Ta", "Ta", "Ta", "Ta", "N", "N", "N", "N", "N", "N", "N", "N", "N", "N", "N", "Ta", "Ta", "Ta", "Ta", "Ta", "Ta", "Ta", "Ta", "Ta", "Ta", "Ta", "N", "N", "N", "N", "N", "N", "N", "N", "N", "N", "N", "Ir", "Ir", "Ir", "Ir", "Ir", "Ir", "Ir", "Ir", "Ir", "Ir", "Ir", "Ir", "Ir", "Ir", "Ir", "Ir", "Ir", "Ir", "Ir", "Ir", "Ir", "Ir", "Ir", "Ir", "Ir", "Ir", "Ir", "Ir", "Ir", "Ir", "Ir", "Ir", "Ir", "Ir", "Ir", "Ir", "Ir", "Ir", "Ir", "Ir", "Ir", "Ir", "Ir", "Ir", "Ir", "Ir", "Ir", "Ir", "Ir", "Ir", "Ir", "Ir", "Ir", "Ir", "Ir", "Ir"], "positions_angstrom": [[-7.348, -7.217, 5.958], [-4.418, 1.423, 5.958], [-7.348, 1.423, 5.958], [-4.418, -4.337, 5.958], [-7.348, -4.337, 5.958], [-10.278, -4.337, 5.958], [-13.208, -4.337, 5.958], [-1.488, -1.457, 5.958], [-4.418, -1.457, 5.958], [-7.348, -1.457, 5.958], [-10.278, -1.457, 5.958], [-5.885, -5.778, 5.5], [-8.814, -5.778, 5.5], [-11.744, -5.778, 5.5], [-2.955, -2.898, 5.5], [-5.885, -2.898, 5.5], [-8.814, -2.898, 5.5], [-11.744, -2.898, 5.5], [-0.025, -0.018, 5.5], [-2.955, -0.018, 5.5], [-5.885, -0.018, 5.5], [-8.814, -0.018, 5.5], [-5.859, -5.761, 8.303], [-8.789, -5.761, 8.303], [-11.719, -5.761, 8.303], [-2.93, -2.881, 8.303], [-5.859, -2.881, 8.303], [-8.789, -2.881, 8.303], [-11.719, -2.881, 8.303], [-8.789, 2.879, 8.303], [-2.93, -0.001, 8.303], [-5.859, -0.001, 8.303], [-8.789, -0.001, 8.303], [-7.324, -4.32, 9.175], [-10.254, -4.32, 9.175], [-13.184, -4.32, 9.175], [-4.395, -1.44, 9.175], [-7.324, -1.44, 9.175], [-10.254, -1.44, 9.175], [-4.395, -4.32, 9.175], [-7.324, -7.2, 9.175], [-4.395, 1.44, 9.175], [-7.324, 1.44, 9.175], [-1.465, -1.44, 9.175], [-7.329, -5.759, 10.852], [-10.257, -5.759, 10.858], [-13.183, -5.756, 10.858], [-4.39, -2.881, 10.846], [-7.33, -2.881, 10.865], [-10.252, -2.878, 10.882], [-4.39, -5.759, 10.865], [-1.462, 0.001, 10.85], [-4.396, -0.0, 10.849], [-7.327, 0.001, 10.865], [-10.243, 0.001, 10.861], [-5.861, -4.321, 11.682], [-8.797, -4.327, 11.712], [-11.722, -4.316, 11.734], [-2.917, -1.44, 11.684], [-5.856, -1.448, 11.697], [-8.781, -1.438, 11.74], [-2.921, -4.313, 11.703], [-5.864, -7.192, 11.702], [-8.801, -7.202, 11.693], [-5.865, 1.442, 11.701], [-8.778, 1.45, 11.706], [-5.875, -5.755, 13.406], [-8.804, -5.778, 13.416], [-11.72, -5.757, 13.432], [-2.913, -2.873, 13.392], [-5.848, -2.886, 13.396], [-8.79, -2.88, 13.492], [-11.717, -2.877, 13.484], [-8.79, 2.905, 13.416], [-2.934, -0.007, 13.393], [-5.858, -0.014, 13.413], [-8.77, 0.013, 13.472], [-7.329, -4.358, 14.042], [-10.247, -4.391, 14.1], [-13.256, -4.259, 14.114], [-4.332, -1.46, 14.025], [-7.241, -1.481, 14.108], [-10.27, -1.376, 14.081], [-4.404, -4.298, 14.034], [-7.396, -7.207, 14.057], [-4.454, 1.362, 14.041], [-7.303, 1.518, 14.068], [-1.418, -1.385, 14.024], [-7.253, -4.663, 16.08], [-10.004, -5.201, 16.049], [-10.792, -7.817, 16.019], [-6.387, -1.982, 16.032], [-11.596, -3.184, 16.269], [-12.943, -6.304, 16.011], [-13.942, -8.705, 16.221], [-8.951, -2.687, 16.259], [-14.146, -3.893, 16.051], [-15.695, -6.781, 16.016], [-10.653, -0.717, 16.051], [-8.09, -7.249, 16.039], [-18.37, -7.282, 16.012], [-13.366, -1.253, 16.077], [-6.054, -3.586, 18.245], [-8.784, -4.272, 18.31], [-9.726, -6.814, 18.242], [-10.926, -9.609, 18.234], [-10.436, -2.156, 18.362], [-11.631, -4.979, 18.224], [-12.506, -7.546, 18.289], [-7.745, -1.557, 18.35], [-13.157, -2.775, 18.308], [-14.3, -5.568, 18.216], [-15.315, -8.157, 18.314], [-15.803, -3.389, 18.247], [-17.033, -6.118, 18.202], [-12.134, -0.118, 18.242], [-4.863, -2.549, 20.434], [-7.584, -3.166, 20.434], [-8.63, -5.84, 20.434], [-9.676, -8.514, 20.434], [-9.258, -1.109, 20.434], [-10.304, -3.783, 20.434], [-11.351, -6.457, 20.434], [-12.397, -9.132, 20.434], [-11.978, -1.726, 20.434], [-13.025, -4.4, 20.434], [-14.071, -7.074, 20.434], [-14.699, -2.343, 20.434], [-15.745, -5.017, 20.434], [-16.792, -7.692, 20.434], [-7.374, -4.743, 22.647], [-10.095, -5.36, 22.647], [-11.141, -8.035, 22.647], [-6.328, -2.069, 22.647], [-11.769, -3.303, 22.647], [-12.816, -5.977, 22.647], [-13.862, -8.652, 22.647], [-9.049, -2.686, 22.647], [-14.49, -3.92, 22.647], [-15.536, -6.594, 22.647], [-10.723, -0.629, 22.647], [-8.421, -7.417, 22.647], [-18.257, -7.212, 22.647], [-13.443, -1.246, 22.647]]}, "notes_on_the_results": {"warnings": ["By PET-MAD's energies of known phases, these two would react, by 0.18 eV an atom. This is their contact before any new phase has grown."]}, "run_times": ["search of a film's placings with PET-MAD (144 atoms): 69 s on 16 vCPUs (AMD EPYC).", "r²SCAN+rVV10 relaxation of a slab, 5 runs (56 to 144 atoms): 41 to 833 s each on 16 vCPUs (AMD EPYC, Intel Xeon)."]}